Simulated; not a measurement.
{"formula": "Y2FeRhGa4", "space_group": "Amm2", "property": "electric field gradients and quadrupole couplings", "method": {"name": "r²SCAN", "program": "dft", "known_error": "In our tests on 74 crystals, none a known magnet or with a U, 83 quadrupole couplings lay typically 10% from the measured ones, but small ones can be far off, and in four salts with nearly degenerate d orbitals Fe's Mössbauer splittings were mostly 1.6 to 3 times too large."}, "notes": ["The gradients are for atoms at rest. Vzz is the tensor's principal value of largest size. A coupling is the size of eQVzz/h, for the isotope's tabulated quadrupole moment Q (Stone, IAEA, INDC(NDS)-0833, 2021). A site's number counts its element's sites in the structure's order.", "The gradients are those of the magnetic state, whose order, uneven filling of the orbitals or slight distortion can give a site a gradient or an asymmetry that the structure's symmetry forbids. Where it makes a site's atoms differ, the largest is given. An NQR line leaves out the hyperfine field of that order, which would split it.", "The remaining notes are on the crystal's structure and ground state.", "r²SCAN puts the magnetic metals Cr, Fe and Co too low in energy beside many of their compounds, so one that has been made can seem unstable, most of all where that element is among its competing phases.", "r²SCAN can give a metal moments that are too large, or that the real one lacks, and can choose the wrong order."], "caution": "Some of these results are doubtful; see the notes after them.", "values": {"sites": {"Y1": {"Vzz_1e21_V_per_m2": 2.31, "asymmetry": 0.47}, "Y2": {"Vzz_1e21_V_per_m2": -4.72, "asymmetry": 0.52}, "Fe": {"Vzz_1e21_V_per_m2": 3.05, "asymmetry": 0.71}, "Rh": {"Vzz_1e21_V_per_m2": 6.02, "asymmetry": 0.7}, "Ga1": {"Vzz_1e21_V_per_m2": 4.49, "asymmetry": 0.24, "Vzz_axis": "along c", "isotope": "69Ga", "quadrupole_coupling_size_MHz": 18.6, "highest_NQR_line_MHz": 9.38}, "Ga2": {"Vzz_1e21_V_per_m2": 5.94, "asymmetry": 0.05, "Vzz_axis": "along c", "isotope": "69Ga", "quadrupole_coupling_size_MHz": 24.5, "highest_NQR_line_MHz": 12.3}}}, "structure": {"cell": {"a": 6.491, "b": 4.318, "c": 10.246}, "sites": [["Y", "2a", 0, 0, 0], ["Y", "2b", 0.5, 0, 0.1616], ["Fe", "2a", 0, 0, 0.2889], ["Rh", "2b", 0.5, 0, 0.8767], ["Ga", "4c", 0.1926, 0, 0.7124], ["Ga", "4c", 0.3038, 0, 0.4474]], "relaxed_in": "r²SCAN", "starting_structure": "a calculated one from the Open Quantum Materials Database"}, "ground_state": {"method": "r²SCAN", "program": "dft", "energy_above_hull_meV_per_atom": 91, "magnetic_order": "antiferromagnetic"}, "notes_on_the_results": {"notes": ["By Löwdin's projections, Ga1's p orbital along the axis of Vzz holds 0.75 electrons, and the two across it 0.86 each on average; Ga2's p orbital along the axis of Vzz holds 0.72 electrons, and the two across it 0.83 each on average. These counts move charge from anions to cations, so they compare only between sites with like neighbours, and to about 0.03 electron. In our tests an imbalance of under 0.2 electron followed the gradient poorly.", "At Y1, Y2, Fe and Rh, a coarser mesh of k-points may change the gradient by up to a quarter, or by 0.04 × 10²¹ V/m² where it is small.", "The remaining notes are on the crystal's structure and ground state.", "Against the structure on which the magnetic orders were first compared, the lowest one's relaxation strains the crystal by up to 1.8%."]}, "run_times": {"this_property": ["r²SCAN single point with electric field gradients, 2 runs (16 atoms, spin-polarised): 2.6 min (320 k-points) and 5.8 min (672 k-points) on 16 vCPUs (AMD EPYC).", "r²SCAN single point (16 atoms, 320 k-points, spin-polarised): 3.0 min on 16 vCPUs (AMD EPYC).", "Together these used 3.0 vCPU-hours."]}}